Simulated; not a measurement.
{"formula": "CdZnO2", "space_group": "R3m", "property": "relaxed structure and formation energy", "method": {"name": "r²SCAN", "program": "dft", "known_error": "On oxides and halides in our tests, it missed measured formation enthalpies by 0.07 eV per atom and volumes by 1% on average. Its competing phases and elements may have used one too. Put on one zero, their energies agreed within 0.13 meV per atom in nine of ten, but about one magnetic run in fifty ended in another state."}, "notes": ["A learned potential took the relaxation's first steps, and DFT finished it. No distortion of lower symmetry was looked for, except any that an order of spins or orbitals brings, so the crystal may be unstable against one.", "The hull is built from a list of measured and predicted phases of these elements, in the same method. Most of those were relaxed by a learned potential and then loosely by DFT, which in a few left the potential's cell as it was.", "A label such as O1 counts that element's sites, in the structure's order.", "The formation energy is relative to hcp Cd, hcp Zn and O₂ molecules.", "The gap of an oxide of Zn, Cd, In or tetravalent Sn in r²SCAN is often half the real one."], "caution": "Some of these results are doubtful; see the notes after them.", "values": {"formation_energy_eV_per_atom": -1.346, "energy_above_hull_meV_per_atom": 100, "cohesive_energy_eV_per_atom": 3.4, "band_gap_eV": 0.37, "gap_is_direct": true, "least_direct_gap_eV": 0.37, "density_g_per_cm3": 6.27, "volume_Å3_per_atom": 13.89, "magnetic_order": "none", "dimensions_of_bonding": 3, "is_polar": true, "nearest_neighbours_Å": {"Zn–O": 1.93, "Cd–O": 2.16}, "neighbours": {"Cd": "4 O (3 at 2.16 and 1 at 2.19 Å) [CdO₄ tetrahedron, angles 102 to 116°]", "Zn": "4 O (1 at 1.93 and 3 at 2.03 Å) [ZnO₄ tetrahedron]", "O1": "3 Zn at 2.03 Å and 1 Cd at 2.19 Å", "O2": "1 Zn at 1.93 Å and 3 Cd at 2.16 Å"}, "shortest_distances_of_other_pairs_Å": {"Cd–Cd": 3.36, "Zn–Zn": 3.36, "Cd–Zn": 3.4}, "lowest_mixture_of_other_formulas": [{"formula": "CdO", "space_group": "Fm-3m", "share_of_atoms": 0.5, "formation_energy_eV_per_atom": -1.257, "structure_is_from": "the Materials Project"}, {"formula": "ZnO", "space_group": "P6_3mc", "share_of_atoms": 0.5, "formation_energy_eV_per_atom": -1.636, "structure_is_from": "the Materials Project"}], "energy_above_that_mixture_meV_per_atom": 100}, "structure": {"cell": {"a": 3.363, "c": 17.013}, "sites": [["Cd", "3a", 0, 0, 0], ["Zn", "3a", 0, 0, 0.4973], ["O", "3a", 0, 0, 0.1288], ["O", "3a", 0, 0, 0.611]], "relaxed_in": "r²SCAN", "before_relaxation": {"source": "a calculated one from the Alexandria database", "space_group": "R3m", "cell": {"a": 3.428, "c": 17.243}, "sites": [["Cd", "3a", 0, 0, 0], ["Zn", "3a", 0, 0, 0.4977], ["O", "3a", 0, 0, 0.1292], ["O", "3a", 0, 0, 0.6118]]}}, "notes_on_the_results": {"notes": ["With a gap as narrow as this crystal's, r²SCAN can put the wrong valley lowest, as it does in Ge.", "Through its 4 O, Cd shares corners with 6 Cd (Cd–O–Cd 102°) and 6 Zn. Through its 4 O, Zn shares corners with 6 Cd and 6 Zn (Zn–O–Zn 112°).", "Another structure of this formula, one from Alexandria in space group Pna2_1, lies 59 meV per atom below the crystal. That structure has a formation energy of −1.405 eV per atom and 13.8 Å³ per atom, and is listed with 16 atoms in its primitive cell. On its own mesh of k-points, that structure's gap is 0.5 eV in r²SCAN (a full calculation, which looks between those k-points, may find it up to 1 eV narrower, or closed).", "No moments survive from a start with parallel spins.", "The band gap is direct, at Γ."]}, "run_times": {"relaxation_and_ground_state": ["The learned potential PET-MAD, first guess at the structure, which DFT may not use (4 atoms): 15 s on 4 vCPUs (AMD EPYC).", "r²SCAN single point, 4 runs (4 atoms): from 5 s (256 k-points, light settings) to 10 s (864 k-points) on 4 vCPUs (AMD EPYC), summing to 28 s.", "r²SCAN relaxation (4 atoms, 432 k-points, 5 steps): 9 s on 4 vCPUs (AMD EPYC).", "r²SCAN single point with band energies, 2 runs (4 atoms, 500 k-points): 7 s (bands at 3 k-points) and 14 s (bands at 213 k-points) on 4 vCPUs (AMD EPYC).", "Together these used 4.9 vCPU-minutes."]}}